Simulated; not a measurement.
{"formula": "CdSO4", "space_group": "Pmn2_1", "property": "electronic permittivity and Born charges", "method": {"name": "HSE06 perturbation theory, with the ions held, on the structure from r²SCAN", "program": "dft", "known_error": "In our tests of HSE06 on 19 crystals without moments, the electronic permittivity was typically 2% from the measured one, and at worst 35% too low."}, "notes": ["The indices and the reflectance, at normal incidence, hold well below the gap and above the vibrations, and the polarisability is by Clausius and Mossotti's relation. A single permittivity is a mean over directions, and the single index and the reflectance follow from the mean electronic permittivity. The principal indices are listed lowest first, and the birefringence is their spread.", "Tensors have x along a and y in the plane of a and b, and a Born tensor is that of the atom at its site's listed position, with a row for each direction of the field. An element's sites are numbered in the structure's order.", "The structure's stability wasn't tested in HSE06.", "The remaining notes are on the crystal's structure and ground state.", "The gap in r²SCAN is typically 20 to 30% too narrow, by our tests."], "values": {"electronic_permittivity": 2.85, "refractive_index": 1.69, "principal_refractive_indices": [1.685, 1.687, 1.695], "birefringence": 0.01, "reflectance_below_the_gap": 0.066, "electronic_polarisability_Å3_per_formula_unit": 6.7, "electronic_permittivity_tensor": [[2.87, 0, 0], [0, 2.84, 0], [0, 0, 2.85]], "born_charges_e": [{"site": "Cd", "mean": 2.62, "tensor": [[2.68, 0, 0], [0, 2.6, 0.05], [0, 0.06, 2.57]]}, {"site": "S", "mean": 3.75, "tensor": [[3.78, 0, 0], [0, 3.77, -0.01], [0, 0.22, 3.7]]}, {"site": "O1", "mean": -1.56, "tensor": [[-0.91, 0, 0], [0, -2.34, -0.49], [0, -0.52, -1.41]]}, {"site": "O2", "mean": -1.56, "tensor": [[-0.93, 0, 0], [0, -1.4, -0.33], [0, -0.36, -2.35]]}, {"site": "O3", "mean": -1.63, "tensor": [[-2.31, -0.53, 0.29], [-0.4, -1.32, 0.32], [0.22, 0.27, -1.26]]}]}, "structure": {"cell": {"a": 6.578, "b": 4.712, "c": 4.741}, "sites": [["Cd", "2a", 0, 0.1389, 0], ["S", "2a", 0, 0.666, 0.478], ["O", "2a", 0, 0.3593, 0.4181], ["O", "2a", 0, 0.7005, 0.7879], ["O", "4b", 0.1796, 0.8066, 0.3478]], "relaxed_in": "r²SCAN", "starting_structure": "a measured one from the Crystallography Open Database"}, "ground_state": {"method": "r²SCAN", "program": "dft", "energy_above_hull_meV_per_atom": 0, "magnetic_order": "none"}, "run_times": {"this_property": ["HSE06 single point (12 atoms, 3×3×3 k-mesh): 14 s on 16 vCPUs (Intel Xeon).", "HSE06 DFPT permittivity and Born charges with their ground state (12 atoms, 3×3×3 k-mesh, further k-points of its own for the field's response): 43 s on 16 vCPUs (Intel Xeon).", "Together these used 15 vCPU-minutes."]}}